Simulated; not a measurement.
{"step": "MoHCp(CO)3* → MoH(CO)3* + (Cp)*", "abbreviations": {"Cp": "cyclopentadienyl, C5H5"}, "face": "Mo(110)", "about": "Part of a network of reactions for the thermal atomic layer deposition of Mo on itself. The slab was cut from the crystal at rev-vdW-DF2's lattice (a = 3.149 Å), and is 6.7 Å thick, with its lowest 50% of atoms held. In rev-vdW-DF2's tests of this slab with Cl, CO and an adatom, a finer k-mesh than the energies' moved an energy of adsorption by up to 0.03 eV (1.5%), a wider cell (where the site was the same) by 0.02 eV (0.8%), and more held layers by 0.02 eV (0.9%), where the percentages are of those energies' mean size. ", "method": "Plane-wave PAW DFT in our DFT code. rev-vdW-DF2 made the structures and vibrations, from starts that learned potentials proposed, and r²SCAN+rVV10, optB88-vdW and RPBE are single points on those structures. optB88-vdW is close kin to rev-vdW-DF2, so their agreement shows little, and RPBE has no dispersion, so it binds large fragments too weakly. A star marks what is adsorbed. Each fragment is alone in its cell on a clean face, where a film that grows is crowded and rough. Energies are electronic, with no zero-point energy unless they say so. The slab is Mo100, with its lowest 50 atoms held, in a cell of 1.75 nm² by 25 Å, with a dipole correction. Its k-mesh is 2×2 shifted for structures and 3×3 for energies, which are extrapolated from a Gaussian smearing of 0.2 eV. Each energy had a search for lower electronic states. rev-vdW-DF2's also tested for a magnet, and the other methods have spin only where it found one. Wavenumbers are with the slab held still, so by the reduced mass the stretch of a bond to one of its atoms is too low, by up to about half where that atom is much the lighter. Reactants and products are each at their lowest found, and apart, from runs that aren't among those timed here. For a metal complex that any cycle doses, a whole silane, H2, O2, O3 and N2O, that is only among the forms in which it lands from the gas. Free molecules and solids were relaxed in rev-vdW-DF2 too, in cells and meshes of their own, and each method has one cutoff for them and the slab. Atoms count as bonded within 1.22 times the sum of their covalent radii plus 0.1 Å, and hollows of different stacking aren't told apart.", "search": "The learned potential PET-MAD began 64 scans, and refined the lowest. Another learned potential climbed from 32 copies of the lowest tops. DFT tried 4 of the lowest paths, and a lower one may exist. Moves between sites and conformers are taken to be faster than the step. One calculator jumped between all these structures, which is the likely cause of any warning on its trajectory's energy.", "known_errors": ["Against 15 barriers of small molecules on Ru, Rh, Ir and NiAl, derived from measurements (three are those of functionals that match molecular beams, one of them RPBE), the mean absolute error was 0.41 eV (46% of the mean size) in rev-vdW-DF2, 0.50 (55%) in r²SCAN+rVV10, 0.35 (39%) in optB88-vdW and 0.16 (18%) in RPBE. On average rev-vdW-DF2 put the 7 from the gas 0.56 eV (77%) too low, the 5 splittings on the surface 0.29 eV (31%) too low and the 3 recombinations 0.28 eV (22%) too high. In rev-vdW-DF2, 29 differences between them of over 0.2 eV (0.87 on average) were 58% off, and 86% had the right sign. So rev-vdW-DF2 missed our pass mark (0.2 eV and 25%, with differences under 50% off and 85% right in sign). RPBE met it. Trends between faces are barely tested. No measured case had a halogen, a precursor or a large ligand, or was on Mo or a silicide.", "In all 26 whole reactions that were checked against tabulated enthalpies (of metal halides, carbonyls and RuO₄), all four methods put the way from the gaseous precursor to the film too far uphill, by a mean 1.6 to 1.9 eV a molecule (47% to 57% of the mean size). Their spread doesn't show this error, and how it's shared among the steps is unknown.", "A random 162 steps were searched again on PET-MAD alone, about three times as hard and from another seed. In rev-vdW-DF2 its top was over 0.1 eV lower (about 14% of a typical barrier) in 24, and that much higher in 11. Only 10 of the lower ones were converged saddles that lead to the products, and those were at most 0.5 eV lower.", "As a test of the program alone, VASP made r²SCAN+rVV10 single points on the same structures for 1099 steps of smaller fragments without spin. Its barriers differed from our DFT code's by a mean 0.004 eV (0.6% of their mean size), and by at most 0.03."], "outcome": "On the lowest proposed path DFT couldn't converge this step's saddle, so the barrier is only an estimate, which may be too high or too low. The top is no stationary point: DFT relaxed it with its reacting coordinates held where PET-MAD's path was highest, and with springs on any other bond within the adsorbate that was about to part. ", "reaction_energy_eV": {"rev-vdW-DF2": -0.2, "r²SCAN+rVV10": -0.35, "optB88-vdW": -0.07, "RPBE": 0.09, "range": "0.44 eV, 248% of their mean size (0.28 eV without RPBE)", "signs": "differ, but only by RPBE's"}, "in_rev-vdW-DF2": {"apart": {"MoHCp(CO)3*": "Mo to 3 Mo; C to 3 Mo (×2); O to 2 Mo (×2); C to 2 Mo; O to 1 Mo; H to 1 Mo", "MoH(CO)3*": "Mo to 4 Mo; C to 3 Mo (×3); O to 1 Mo; O to 2 Mo; H to 2 Mo", "(Cp)*": "C to 2 Mo (×4); C to 1 Mo"}, "at_the_top": {"bonds_to_the_slab_Å": {"Mo1–Mo(s)": [2.67, 2.75, 2.75], "C12–Mo(s)": [2.14, 2.2, 2.29], "O13–Mo(s)": [2.17, 2.25], "C14–Mo(s)": [2.08, 2.25, 2.28], "O15–Mo(s)": [2.12], "C16–Mo(s)": [2.17, 2.24, 2.29], "O17–Mo(s)": [2.15, 2.21], "H18–Mo(s)": [1.87]}, "own_bonds_Å": {"C2–C4": 1.42, "C4–C6": 1.43, "Mo1–C8": 2.46, "C6–C8": 1.45, "C2–C10": 1.4, "C8–C10": 1.43, "Mo1–C12": 2.06, "C12–O13": 1.35, "Mo1–C14": 2.02, "C14–O15": 1.3, "Mo1–C16": 2.04, "C16–O17": 1.37, "Mo1–H18": 2.05}, "bader_charge_e": -3.3, "bader_charges_e": {"Mo1": 1.15, "C2": -0.02, "C4": -0.12, "C6": -0.13, "C8": -0.21, "C10": -0.05, "C12": -0.24, "O13": -1.07, "C14": -0.08, "O15": -1.04, "C16": -0.27, "O17": -1.07}, "work_function_eV": {"clean": 4.84, "with_it": 4.63}, "d_band_centre_of_the_bonded_atoms_when_clean_eV": -0.2, "largest_move_of_a_slab_atom_Å": 0.39, "wavenumbers_cm-1": "29 70 108 123 145 156 174 179 217 243 255 270 295 308 322 337 348 359 375 405 465 495 526 574 579 596 664 689 734 749 754 767 806 837 870 973 989 1018 1019 1052 1069 1094 1210 1217 1282 1295 1323 1401 1406 2870 3058 3071 3105 3136", "structure_Å": "Mo1 0.00 0.00 2.29; C2 2.34 2.69 3.59; H3 3.42 2.78 3.68; C4 1.51 3.48 2.77; H5 1.79 4.47 2.36; C6 0.17 3.00 2.88; H7 -0.74 3.57 2.66; C8 0.19 1.90 3.83; H9 -0.69 1.60 4.41; C10 1.54 1.74 4.24; H11 1.90 1.01 4.97; C12 0.08 -1.86 1.40; O13 0.46 -3.11 1.76; C14 -1.49 1.14 1.53; O15 -2.44 1.80 2.13; C16 1.76 0.61 1.46; O17 3.10 0.58 1.73; H18 -1.87 -0.82 2.24; Mo(s) -1.68 -0.82 0.38; Mo(s) 1.13 -0.75 -0.10; Mo(s) 0.26 1.91 0.33; Mo(s) -0.79 -3.33 0.01; Mo(s) 1.97 -3.37 0.12; Mo(s) -2.67 1.93 0.03; Mo(s) 2.93 1.87 0.02; Mo(s) 3.87 -0.71 0.10"}}, "notes": ["Whatever has over nine atoms other than H is in a wider cell than the rest. Each energy is taken against its own cell's clean slab.", "Past the top further bonds part, to give Mo(CO)3* + (Cp)* + H*, so the path doesn't end at the equation's products, and any backward rate follows only from detailed balance."], "doubts": ["Some of these results are doubtful; see the notes after them."], "notes_on_the_results": {"doubts": ["On PET-MAD the molecule broke as it landed in 49 of 112 tries, so it probably also has a faster way to split than this one."]}, "run_times": ["a search for a fragment's poses with the learned potential PET-MAD (118 atoms): 1,747 s on 16 vCPUs (AMD EPYC).", "a search for a step's saddles with the learned potential PET-MAD (118 atoms): 4,676 s on 16 vCPUs (AMD EPYC).", "rev-vdW-DF2 search for a saddle and its ends in our DFT code, with the learned potential PET-MAD choosing the steps (118 atoms): 37,219 s on 16 vCPUs (Intel Xeon).", "rev-vdW-DF2 relaxation of a slab in our DFT code (100 atoms): 112 s on 16 vCPUs (AMD EPYC).", "rev-vdW-DF2 single point on a slab in our DFT code, with a search for lower electronic states, 2 runs (100 atoms): 64 to 610 s each on 16 vCPUs (AMD EPYC).", "r²SCAN+rVV10 single point on a slab in our DFT code, with a search for lower electronic states, 2 runs (100 to 118 atoms): 253 to 301 s each on 16 vCPUs (AMD EPYC).", "optB88-vdW single point on a slab in our DFT code, with a search for lower electronic states, 2 runs (100 to 118 atoms): 78 to 118 s each on 16 vCPUs (AMD EPYC).", "RPBE single point on a slab in our DFT code, with a search for lower electronic states, 2 runs (100 to 118 atoms): 63 to 91 s each on 16 vCPUs (AMD EPYC).", "searches for saddles and their ends with a learned potential, and not DFT (118 atoms): 43 s on one shared H100.", "a run of our DFT code that needed more memory (118 atoms): 1,868 s on 16 vCPUs (Intel Xeon).", "rev-vdW-DF2 single point on a slab in our DFT code, with a search for lower electronic states (118 atoms): 1,650 s on 32 vCPUs (Intel Xeon).", "rev-vdW-DF2 force constants of an adsorbate by finite differences in our DFT code, 3 runs (118 atoms): 1,611 to 2,274 s each on 16 vCPUs (AMD EPYC, Intel Xeon)."]}